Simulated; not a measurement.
{"formula": "Mn3Cr3Te2O16", "space_group": "P1", "property": "electric field gradients and quadrupole couplings", "method": {"name": "r²SCAN+U (U = 1.7 eV on Mn and 1 eV on Cr)", "program": "dft", "known_error": "In our tests on 74 crystals, none a known magnet or with a U, 83 quadrupole couplings lay typically 10% from the measured ones, but small ones can be far off, and in four salts with nearly degenerate d orbitals Fe's Mössbauer splittings were mostly 1.6 to 3 times too large."}, "notes": ["The gradients are for atoms at rest. Vzz is the tensor's principal value of largest size. A coupling is the size of eQVzz/h, for the isotope's tabulated quadrupole moment Q (Stone, IAEA, INDC(NDS)-0833, 2021). A site's number counts its element's sites in the structure's order.", "Spin–orbit coupling is left out, which can move the gradients at and beside Te. In our tests it moved some heavy elements' by next to nothing, and Bi's in Bi₂Se₃ by over half.", "The gradients are those of the magnetic state, whose order, uneven filling of the orbitals or slight distortion can give a site a gradient or an asymmetry that the structure's symmetry forbids. Where it makes a site's atoms differ, the largest is given. An NQR line leaves out the hyperfine field of that order, which would split it.", "The remaining notes are on the crystal's structure and ground state.", "In our tests on oxides, the gap in r²SCAN with a U missed measured ones by 0.5 eV on average, and was about as often too wide as too narrow.", "r²SCAN+U can choose the wrong magnetic order, or give one to a crystal that really has none."], "caution": "Some of these results are doubtful; see the notes after them.", "values": {"sites": {"Mn1": {"Vzz_1e21_V_per_m2": -8.46, "asymmetry": 0.09, "Vzz_axis": "towards a neighbouring O", "isotope": "55Mn", "quadrupole_coupling_size_MHz": 67.5, "highest_NQR_line_MHz": 20.2}, "Mn2": {"Vzz_1e21_V_per_m2": 2.24, "asymmetry": 0.8, "Vzz_axis": "at 37° to its shortest bond (to O)", "isotope": "55Mn", "quadrupole_coupling_size_MHz": 17.8, "highest_NQR_line_MHz": 4.87}, "Mn3": {"Vzz_1e21_V_per_m2": -5.86, "asymmetry": 0.4, "Vzz_axis": "towards a neighbouring O", "isotope": "55Mn", "quadrupole_coupling_size_MHz": 46.7, "highest_NQR_line_MHz": 13.6}, "Cr1": {"Vzz_1e21_V_per_m2": -5.36, "asymmetry": 0.34, "isotope": "53Cr", "quadrupole_coupling_size_MHz": 19.4, "highest_NQR_line_MHz": 9.9}, "Cr2": {"Vzz_1e21_V_per_m2": -6.35, "asymmetry": 0.39, "isotope": "53Cr", "quadrupole_coupling_size_MHz": 23.0, "highest_NQR_line_MHz": 11.8}, "Cr3": {"Vzz_1e21_V_per_m2": -4.57, "asymmetry": 0.69, "isotope": "53Cr", "quadrupole_coupling_size_MHz": 16.6, "highest_NQR_line_MHz": 8.92}, "Te1": {"Vzz_1e21_V_per_m2": -7.43, "asymmetry": 0.61}, "Te2": {"Vzz_1e21_V_per_m2": -6.24, "asymmetry": 0.98}, "O1": {"Vzz_1e21_V_per_m2": 4.53, "asymmetry": 0.8, "isotope": "17O", "quadrupole_coupling_size_MHz": 2.81, "highest_NQR_line_MHz": 0.767}, "O2": {"Vzz_1e21_V_per_m2": 12.5, "asymmetry": 0.74, "isotope": "17O", "quadrupole_coupling_size_MHz": 7.74, "highest_NQR_line_MHz": 2.13}, "O3": {"Vzz_1e21_V_per_m2": -7.64, "asymmetry": 1.0, "isotope": "17O", "quadrupole_coupling_size_MHz": 4.73, "highest_NQR_line_MHz": 1.25}, "O4": {"Vzz_1e21_V_per_m2": 9.61, "asymmetry": 0.51, "isotope": "17O", "quadrupole_coupling_size_MHz": 5.95, "highest_NQR_line_MHz": 1.71}, "O5": {"Vzz_1e21_V_per_m2": 9.29, "asymmetry": 0.55, "isotope": "17O", "quadrupole_coupling_size_MHz": 5.75, "highest_NQR_line_MHz": 1.64}, "O6": {"Vzz_1e21_V_per_m2": -9.62, "asymmetry": 0.93, "isotope": "17O", "quadrupole_coupling_size_MHz": 5.95, "highest_NQR_line_MHz": 1.59}, "O7": {"Vzz_1e21_V_per_m2": 12.4, "asymmetry": 0.81, "isotope": "17O", "quadrupole_coupling_size_MHz": 7.68, "highest_NQR_line_MHz": 2.1}, "O8": {"Vzz_1e21_V_per_m2": -4.52, "asymmetry": 0.85, "isotope": "17O", "quadrupole_coupling_size_MHz": 2.8, "highest_NQR_line_MHz": 0.758}, "O9": {"Vzz_1e21_V_per_m2": 12.7, "asymmetry": 0.59, "isotope": "17O", "quadrupole_coupling_size_MHz": 7.86, "highest_NQR_line_MHz": 2.22}, "O10": {"Vzz_1e21_V_per_m2": 12.6, "asymmetry": 0.8, "isotope": "17O", "quadrupole_coupling_size_MHz": 7.82, "highest_NQR_line_MHz": 2.14}, "O11": {"Vzz_1e21_V_per_m2": -7.54, "asymmetry": 0.8, "isotope": "17O", "quadrupole_coupling_size_MHz": 4.67, "highest_NQR_line_MHz": 1.27}, "O12": {"Vzz_1e21_V_per_m2": -4.87, "asymmetry": 0.74, "isotope": "17O", "quadrupole_coupling_size_MHz": 3.02, "highest_NQR_line_MHz": 0.833}, "O13": {"Vzz_1e21_V_per_m2": 4.58, "asymmetry": 0.88, "isotope": "17O", "quadrupole_coupling_size_MHz": 2.83, "highest_NQR_line_MHz": 0.764}, "O14": {"Vzz_1e21_V_per_m2": -7.58, "asymmetry": 0.82, "isotope": "17O", "quadrupole_coupling_size_MHz": 4.69, "highest_NQR_line_MHz": 1.28}, "O15": {"Vzz_1e21_V_per_m2": 13.1, "asymmetry": 0.66, "isotope": "17O", "quadrupole_coupling_size_MHz": 8.08, "highest_NQR_line_MHz": 2.26}, "O16": {"Vzz_1e21_V_per_m2": 12.1, "asymmetry": 0.63, "isotope": "17O", "quadrupole_coupling_size_MHz": 7.5, "highest_NQR_line_MHz": 2.11}}}, "structure": {"cell": {"a": 5.828, "b": 5.858, "c": 9.082, "alpha": 88.86, "beta": 89.89, "gamma": 60.43}, "sites": [["Mn", "1a", 0, 0, 0], ["Mn", "1a", 0.1568, 0.6682, 0.5035], ["Mn", "1a", 0.657, 0.1718, 0.4988], ["Cr", "1a", 0.0016, 0.4916, 0.9994], ["Cr", "1a", 0.4961, 0.9985, 0.0008], ["Cr", "1a", 0.6537, 0.6654, 0.4997], ["Te", "1a", 0.1589, 0.1718, 0.7246], ["Te", "1a", 0.5023, 0.4931, 0.2221], ["O", "1a", 0.1623, 0.1547, 0.1027], ["O", "1a", 0.1788, 0.6562, 0.1114], ["O", "1a", 0.3024, 0.8744, 0.8697], ["O", "1a", 0.3099, 0.3093, 0.8653], ["O", "1a", 0.3535, 0.7803, 0.3611], ["O", "1a", 0.3753, 0.3198, 0.3594], ["O", "1a", 0.4787, 0.0088, 0.6104], ["O", "1a", 0.488, 0.488, 0.5997], ["O", "1a", 0.6681, 0.6545, 0.1164], ["O", "1a", 0.6695, 0.1724, 0.1111], ["O", "1a", 0.7909, 0.3469, 0.3746], ["O", "1a", 0.8274, 0.8435, 0.4088], ["O", "1a", 0.8356, 0.8378, 0.9056], ["O", "1a", 0.8702, 0.3054, 0.8723], ["O", "1a", 0.9877, 0.0235, 0.616], ["O", "1a", 0.9915, 0.4963, 0.6183]], "relaxed_in": "r²SCAN+U (U = 1.7 eV on Mn and 1 eV on Cr)", "starting_structure": "a calculated one from the Alexandria database"}, "ground_state": {"method": "r²SCAN+U", "program": "dft", "energy_above_hull_meV_per_atom": 100, "magnetic_order": "ferromagnetic"}, "notes_on_the_results": {"notes": ["By Löwdin's projections, Mn1's d orbitals hold 4.97 electrons, and dxy + dx²−y² − (dxz + dyz)/2 − dz² is −0.09, with z along the axis of Vzz; Mn2's d orbitals hold 5.03 electrons, and dxy + dx²−y² − (dxz + dyz)/2 − dz² is +0.21, with z along the axis of Vzz; Mn3's d orbitals hold 4.96 electrons, and dxy + dx²−y² − (dxz + dyz)/2 − dz² is −0.05, with z along the axis of Vzz. These counts move charge from anions to cations, so they compare only between sites with like neighbours, and to about 0.03 electron. A positive imbalance makes Vzz more positive, but uneven p orbitals, which aren't counted, often outweigh it.", "Where the asymmetry is near 1, Vzz's sign and axis say little.", "The remaining notes are on the crystal's structure and ground state.", "The crystal's relaxation began in space group Cm with 24 atoms in the primitive cell, and didn't keep that symmetry.", "The electrons with a U may settle in several states, and this is the lowest that a search found in this cell."]}, "run_times": {"this_property": ["r²SCAN+U single point with electric field gradients (24 atoms, 384 k-points, spin-polarised): 6.8 min on 16 vCPUs (AMD EPYC).", "r²SCAN+U single point (24 atoms, 384 k-points, spin-polarised): 7.7 min on 16 vCPUs (AMD EPYC).", "Together these used 3.9 vCPU-hours."]}}